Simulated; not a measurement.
{"formula": "Ge(SeO3)2", "space_group": "P2_1/c", "property": "point defect", "of": {"defect": "Sb on Ge's site"}, "method": {"name": "HSE06 supercell at one k-point, with the atoms held where r²SCAN left them after a search in PBEsol, and corrected for its size", "program": "VASP 6.6.1, with our DFT code for the band gap and the permittivities, and pydefect 0.10.1 for the correction", "known_error": "Twenty donors' levels were 0.13 eV from measured ones on average, but the eight deeper than 0.1 eV were 0.3 off and the worst 1.2."}, "notes": ["Charges from +1 to −1 were calculated, in a supercell of 72 atoms whose images lie 10.1 Å apart. There, at one mean-value k-point, away from Γ, VASP relaxed twelve defect structures with PBEsol, and then, with r²SCAN, the best at each charge that the defect held. A relaxation stops, often at its first step in the second functional, once it is predicted to gain under 4 meV more in the first or 8 meV in the second, and that gain is counted. One that runs out of steps may have up to 50 meV left. The size correction (after Kumagai and Oba) uses a static permittivity of 6.4 to 8.9 by axis.", "Only the nearest neighbours are listed, so longer bonds may be left out.", "The remaining notes are on the crystal's structure and ground state.", "The gap in r²SCAN is typically 20 to 30% too narrow, by our tests."], "caution": "Some of these results are doubtful; see the notes after them.", "values": {"host_band_gap_eV": 5.83, "stable_charges": [1, -1], "transition_levels": [{"charges": "+1/-1", "above_valence_band_eV": 3.94, "below_conduction_band_eV": 1.89}]}, "structure": {"cell": {"a": 5.067, "b": 6.879, "c": 8.83, "beta": 124.1}, "sites": [["Ge", "2a", 0, 0, 0], ["Se", "4e", 0.3106, 0.1727, 0.7964], ["O", "4e", 0.1951, 0.0891, 0.242], ["O", "4e", 0.2882, 0.7128, 0.5872], ["O", "4e", 0.2839, 0.1604, 0.9828]], "relaxed_in": "r²SCAN", "starting_structure": "a calculated one from the Materials Project"}, "ground_state": {"method": "r²SCAN", "program": "our DFT code", "energy_above_hull_meV_per_atom": 0, "magnetic_order": "none"}, "notes_on_the_results": {"notes": ["VASP then ran HSE06 on three of the defect's structures and on the perfect cell, with the atoms held. Those are the states that were stable in r²SCAN or might become so, and the hybrid hasn't tested any other charge. The valence-band top is the perfect cell's highest level, moved by r²SCAN's step from its k-point to the true top, and the gap of 5.8 eV is HSE06's by our DFT code.", "As the Fermi level rises through the gap, the defect's charge goes from +1 to −1. (+1/−1) lies 3.94 eV above the valence-band top and 1.89 eV below the conduction-band bottom. It takes more than one electron at once (negative U), and there the charge 0 lies 0.30 eV higher.", "Counting from the valence-band top, the study from r²SCAN's energies, in the same gap, has (+1/−1) at 3.90 eV.", "At a charge of +1, it has 6 O at 1.98 Å, where Ge had 6 O at 1.89 Å. At a charge of −1, it has 5 O at 2.07 to 2.23 Å, where Ge had 6 O at 1.89 Å (of which 1 O is now 2.77 Å away), and one O atom has moved 1.0 Å away from the defect's site.", "HSE06 often makes so wide a gap too narrow, by a few tenths of an eV or, in the widest, by over 2 eV, so levels may lie further from one edge or both than is given, and one just inside the true gap may be missed."]}, "run_times": {"this_property": ["Our DFT code, r²SCAN single point (18 atoms, 40 k-points): 8 s on 4 vCPUs (AMD EPYC).", "Our DFT code, HSE06 single point with band energies (18 atoms, 24 k-points, bands at 5 k-points): 74 s on 16 vCPUs (AMD EPYC).", "Our DFT code, r²SCAN single point with band energies (18 atoms, 72 k-points, bands at 4 k-points): 12 s on 4 vCPUs (AMD EPYC).", "Our DFT code, r²SCAN DFPT Γ-point phonons, permittivity and Born charges with their ground state (18 atoms, 40 k-points, further k-points of its own for the field's response): 30 s on 16 vCPUs (AMD EPYC).", "pydefect, finite-size charge corrections, 13 runs: 2 to 4 s each on 4 vCPUs, summing to 32 s.", "Its runs, timed or not, include those on the perfect crystal, and the semilocal search for the defect's structures."]}}